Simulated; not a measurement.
{"title": "Ge₂H₆(g) → GeH₃* + GeH₃*, at the two atoms of one dimer (bare Ge and bare Ge) on otherwise H-covered Ge₀.₈₇₅Sn₀.₁₂₅(001)-2×1, strained to the lattice of Ge (−1.9%)", "sort": "dissociative adsorption", "process": "epitaxy on Ge₀.₈₇₅Sn₀.₁₂₅ from the vapour, or its doping, pretreatment or contamination", "equation": "Ge₂H₆(g) → GeH₃* + GeH₃*", "surface": "H-covered Ge₀.₈₇₅Sn₀.₁₂₅(001)-2×1, strained to the lattice of Ge (−1.9%): rows of dimers, eight to a cell. Each dangling bond bears H, except at the reacting site. The site is the two atoms of one dimer (Ge and Ge), which are bare. What it costs to uncover a site isn't counted. In the equation, * marks a group on the surface.", "molecules": ["digermane"], "series": [{"series": "dissociative adsorption, as the crystal changes (reaction: Ge₂H₆(g) → GeH₃* + GeH₃*; face: (001)-2×1; cover of the other sites: H; strain: that of growth on Ge; at the two atoms of one dimer (bare Ge and bare Ge))", "what_changes": "the crystal", "here": "Ge₀.₈₇₅Sn₀.₁₂₅"}, {"series": "dissociative adsorption, as the reaction changes (crystal: Ge₀.₈₇₅Sn₀.₁₂₅; face: (001)-2×1; cover of the other sites: H; strain: that of growth on Ge; at the two atoms of one dimer (bare Ge and bare Ge))", "what_changes": "the reaction", "here": "Ge₂H₆(g) → GeH₃* + GeH₃*"}], "method": {"slab": "The slab has 7 atomic layers, and was built, before its strain, at the weighted mean of the r²SCAN+rVV10 lattice constants of Ge and Sn. Its atoms are in one fixed random arrangement, apart from the site's, and other arrangements would give other values. Its lowest two layers are held, as is the underside's ending of H. The top's reconstruction and cover were chosen, and weren't tested against others. For this record DFT relaxed all but the 64 held atoms of the slab's 158 (Sn₁₃Ge₉₉H₄₆), in a periodic cell of 16.00 by 16.00 Å at 90° (2.56 nm²) that is 27.5 Å high.", "dft": "Plane-wave PAW DFT in our DFT code, with a cutoff of 510 eV (around which the plane waves fade out), the single k-point (0.25, 0.25), Gaussian smearing of 0.02 eV and a dipole correction. Each gas is one molecule in a box, at the same cutoff. Structures were converged on r²SCAN+rVV10's own forces, to 0.03 eV/Å unless a doubt says otherwise, by our optimiser, in which a learned potential only chooses the next point. Each energy is then a single point with a search for lower electronic states, magnetic ones included. The values in HSE06-D3(BJ), rev-vdW-DF2 and RPBE are such single points on r²SCAN+rVV10's structures, and not those methods' own minima or saddles. RPBE has no dispersion term, so can put a state that dispersion binds, as it does a large adsorbed molecule, far too high.", "search": "Paths were searched with the potential PET-MAD (PET-MAD-S 1.6, learned from r²SCAN without spin), with D3(BJ) added. From 2 choices of reacting atoms it relaxed 106 poses with the bonds half made, tried to climb from 16 of them to saddles, and drove the bonds from 10 other starts, and found 4 paths, repeats included. 3 of the lowest paths were then tried in DFT. The record gives one that runs downhill from the gas if there is one, and otherwise the lowest, preferring those without side reactions. Each saddle has a negative curvature in DFT, and was followed down on both sides. A lower path, or another reaction altogether, may exist. Any barrier between the gas and the path's start wasn't searched for in DFT.", "zero_point_terms": "They are harmonic, from the vibrations of 14 atoms at and around the reacting bonds, with all the others held. Each is for r²SCAN+rVV10's own states, and needn't suit a method whose value is between others.", "warnings": "The optimiser's points go through the program's interface for dynamics, which can warn of a trajectory's energy whenever the search jumps to an unrelated structure. A real change of electronic state at a given structure shows against its single point, and is then listed as a doubt."}, "known_errors": ["This sort of step missed our check against measurements. Against 3 measured activation energies of hydrides' and HCl's sticking on Si(001) and Ge(001), with zero-point terms added and the lowest of our mechanisms for each, r²SCAN+rVV10 was off by 0.33 eV on average (98% of their mean size), and too low in each. On the same structures the error was 0.26 eV (77%) in HSE06-D3(BJ), 0.21 eV (62%) in rev-vdW-DF2, 0.19 eV (57%) in RPBE. An apparent activation energy of sticking is only a rough measure of the saddle's energy from the gas.", "In 94 random steps of this kind, a second search with two to four times the tries found a path more than 0.1 eV lower, or one with no barrier, in 6, where barriers averaged 1.0 eV. Six slower ones hadn't ended, and neither search can find a mechanism that wasn't among its routes.", "On our structures, mostly of non-metals, VASP's single points repeated 133 of r²SCAN+rVV10's barriers to 0.008 eV on average (1% of their mean size), and 159 reaction energies to 0.012 eV (1%). A finer k-mesh moved such values by under 0.01 eV on average (under 1%), and by 0.17 eV at most.", "Energies are electronic ones, extrapolated to no smearing, with no zero-point, thermal or entropy terms and no spin–orbit coupling. They hold for this slab and coverage, and the slab's size wasn't varied for this case."], "reacting_bonds": {"site_and_mechanism": "GeH₃ goes to a surface Ge atom and GeH₃ to the other", "bonds_to_form": ["Ge159–Ge12", "Ge160–Ge11"], "bonds_to_break": ["Ge159–Ge160"]}, "outcome": "One saddle was found on the path.", "values": [{"quantity": "barrier", "definition": "The energy of the saddle less that of the adsorbed complex. The path itself starts 0.06 eV above the latter, and no barrier between those two was calculated.", "eV": {"r²SCAN+rVV10": 0.59, "HSE06-D3(BJ)": 0.54, "rev-vdW-DF2": 0.59, "RPBE": 0.74}, "agreement": "The slab's 3 methods with dispersion span 0.05 eV, or 8% of r²SCAN+rVV10's value.", "zero_point_term_to_add_eV": {"r²SCAN+rVV10": 0.01}}, {"quantity": "saddle's energy from the gas", "definition": "The energy of the saddle less that of the reactants apart. It's negative where the saddle lies below the gas's level.", "eV": {"r²SCAN+rVV10": 0.04, "HSE06-D3(BJ)": -0.2, "rev-vdW-DF2": 0.13, "RPBE": 1.01}, "agreement": "The slab's 3 methods with dispersion disagree on the sign, and span 0.33 eV. RPBE, without dispersion, has the same sign as r²SCAN+rVV10.", "zero_point_term_to_add_eV": {"r²SCAN+rVV10": 0.02}}, {"quantity": "reverse barrier", "definition": "The energy of the saddle less that of the path's end.", "eV": {"r²SCAN+rVV10": 2.05, "HSE06-D3(BJ)": 2.03, "rev-vdW-DF2": 1.74, "RPBE": 2.05}, "agreement": "The slab's 3 methods with dispersion span 0.31 eV, or 15% of r²SCAN+rVV10's value.", "zero_point_term_to_add_eV": {"r²SCAN+rVV10": 0.0}}, {"quantity": "largest rise", "definition": "Each method's own largest rise from one state to a later one, between the reactants and the products, among the states that it calculated. In r²SCAN+rVV10 it's from the adsorbed complex to the saddle.", "eV": {"r²SCAN+rVV10": 0.59, "HSE06-D3(BJ)": 0.54, "rev-vdW-DF2": 0.59, "RPBE": 1.01}, "agreement": "The slab's 3 methods with dispersion span 0.05 eV, or 8% of r²SCAN+rVV10's value.", "zero_point_term_to_add_eV": {"r²SCAN+rVV10": 0.01}}, {"quantity": "adsorption energy", "definition": "The energy of the adsorbed complex less that of the reactants apart. It's negative where the gas binds, before it reacts. Only places near the reacting sites were searched.", "eV": {"r²SCAN+rVV10": -0.54, "HSE06-D3(BJ)": -0.74, "rev-vdW-DF2": -0.47, "RPBE": 0.27}, "agreement": "The slab's 3 methods with dispersion agree on the sign, and span 0.27 eV, or 50% of r²SCAN+rVV10's value. RPBE, without dispersion, has the opposite sign to r²SCAN+rVV10.", "zero_point_term_to_add_eV": {"r²SCAN+rVV10": 0.01}}, {"quantity": "reaction energy", "definition": "The energy of the path's end less that of the reactants apart. It's negative where the step releases energy. The product is the minimum in which this path ends, and may not be the lowest.", "eV": {"r²SCAN+rVV10": -2.01, "HSE06-D3(BJ)": -2.23, "rev-vdW-DF2": -1.62, "RPBE": -1.05}, "agreement": "The slab's 3 methods with dispersion agree on the sign, and span 0.61 eV, or 30% of r²SCAN+rVV10's value. RPBE, without dispersion, has the same sign as r²SCAN+rVV10.", "zero_point_term_to_add_eV": {"r²SCAN+rVV10": 0.02}}], "rate_constants": {"about": "log₁₀ of rates in s⁻¹ over one saddle at one site, by harmonic transition-state theory. Each takes its method's energies, and r²SCAN+rVV10's quantum vibrations of the atoms that the zero-point terms cover, with those under 50 cm⁻¹ raised to that. The spread is that of the methods with dispersion. It isn't the whole error, since tunnelling, other paths, anharmonic motion and the other atoms' entropy are left out. None is given where a barrier is too low for the theory, or from a molecule that the method binds by under 3kT. They haven't been checked against measurements, and aren't rates of growth or etching.", "tables": [{"of": "From the gas over the saddle. It's for a free site and an ideal gas at 1 Torr, and holds while adsorbed molecules mostly desorb again. None is given where they would mostly fill the site.", "rates": [{"celsius": 300, "log10_per_second": {"r²SCAN+rVV10": 0.1, "HSE06-D3(BJ)": 2.2, "rev-vdW-DF2": -0.6, "RPBE": -8.4}, "spread_in_decades": 2.8}, {"celsius": 400, "log10_per_second": {"r²SCAN+rVV10": 0.3, "HSE06-D3(BJ)": 2.1, "rev-vdW-DF2": -0.4, "RPBE": -7.0}, "spread_in_decades": 2.5}, {"celsius": 500, "log10_per_second": {"r²SCAN+rVV10": 0.4, "HSE06-D3(BJ)": 2.0, "rev-vdW-DF2": -0.1, "RPBE": -5.9}, "spread_in_decades": 2.1}]}, {"of": "From the adsorbed complex over the saddle. The molecule can desorb instead, so this doesn't rank gases by how readily they react.", "rates": [{"celsius": 300, "log10_per_second": {"r²SCAN+rVV10": 6.8, "HSE06-D3(BJ)": 7.2, "rev-vdW-DF2": 6.7, "RPBE": null}, "spread_in_decades": 0.5}, {"celsius": 400, "log10_per_second": {"r²SCAN+rVV10": 7.6, "HSE06-D3(BJ)": 7.9, "rev-vdW-DF2": 7.5, "RPBE": null}, "spread_in_decades": 0.4}, {"celsius": 500, "log10_per_second": {"r²SCAN+rVV10": 8.2, "HSE06-D3(BJ)": 8.5, "rev-vdW-DF2": 8.1, "RPBE": null}, "spread_in_decades": 0.4}]}, {"of": "Backwards from the path's end over the saddle.", "rates": [{"celsius": 300, "log10_per_second": {"r²SCAN+rVV10": -6.2, "HSE06-D3(BJ)": -5.9, "rev-vdW-DF2": -3.5, "RPBE": -6.2}, "spread_in_decades": 2.7}, {"celsius": 400, "log10_per_second": {"r²SCAN+rVV10": -3.5, "HSE06-D3(BJ)": -3.3, "rev-vdW-DF2": -1.2, "RPBE": -3.5}, "spread_in_decades": 2.3}, {"celsius": 500, "log10_per_second": {"r²SCAN+rVV10": -1.5, "HSE06-D3(BJ)": -1.3, "rev-vdW-DF2": 0.5, "RPBE": -1.5}, "spread_in_decades": 2.0}]}]}, "notes": ["Where two minima follow each other on the path, the saddle between them wasn't located. They can differ in conformation or in bonding."], "states": {"about": "All of these are r²SCAN+rVV10's, unless a key names another method. An atom's number is its place in the cell, and a bonded neighbour is any atom within about 1.3 times the sum of the covalent radii, which at a saddle can be a mere contact. Energies count from the surface before the step, with any arriving gas far away. An imaginary wavenumber is from DFT's curvature along a direction that the optimiser's model gave, so its size is a lower limit. Stiff vibrations are the harmonic ones above 1300 cm⁻¹, of the atoms around the reacting bonds alone. Bader's charges are left out where their basins were doubtful, and on a slab with covalent bonds between like atoms, where their signs can mislead. Löwdin's are on another scale, and are too positive by the electrons that their orbitals miss, as their mean shows. A slab's gap and edges are those of the whole thin slab at its k-points, surface states and underside included, so they aren't the material's own. Those points omit Γ, so they can overstate even the slab's gap, and serve only to compare states. Where a molecule has no bound empty level, its LUMO is a state of its box. The dipole is the whole cell's, and is positive where its positive end is on top.", "in_order": [{"state": "the surface before the step", "is": "a minimum", "bonded_neighbours_Å": {"Ge11": "Ge27 2.49, Ge12 2.50, Sn23 2.68", "Ge12": "Ge24 2.43, Ge28 2.47, Ge11 2.50"}, "loewdin_charges_e": {"Ge11": -0.13, "Ge12": 0.21, "mean of all atoms": 0.03}, "gap_eV": {"r²SCAN+rVV10": 0.98, "HSE06-D3(BJ)": 1.35}, "band_edges_from_the_vacuum_eV": {"r²SCAN+rVV10": {"highest_filled": -4.95, "lowest_empty": -3.97}, "HSE06-D3(BJ)": {"highest_filled": -5.1, "lowest_empty": -3.75}}, "dipole_e_Å": 0.23}, {"state": "the arriving gas", "is": "a molecule of Ge₂H₆", "lengths_Å": {"Ge159–Ge160": 2.4}, "stiff_vibrations_per_cm": [2136, 2141, 2145, 2146, 2155, 2156], "bonded_neighbours_Å": {"Ge159": "H166 1.52, H165 1.52, H164 1.52, Ge160 2.40", "Ge160": "H162 1.52, H163 1.52, H161 1.52, Ge159 2.40"}, "loewdin_charges_e": {"Ge159": 0.28, "Ge160": 0.28, "mean of all atoms": 0.04}, "homo_lumo_gap_eV": {"r²SCAN+rVV10": 6.99, "HSE06-D3(BJ)": 7.16}}, {"state": "the adsorbed complex", "is": "a minimum off the path, the lowest that was found with the gas whole, which may lie at another site", "energy_eV": -0.54, "lengths_Å": {"Ge159–Ge160": 2.4, "H161–Ge12": 1.93, "Ge160–Ge12": 3.32}, "stiff_vibrations_per_cm": [1769, 2130, 2142, 2151, 2161, 2164], "bonded_neighbours_Å": {"Ge12": "H161 1.93, Ge24 2.46, Ge28 2.48, Ge11 2.54", "Ge159": "H164 1.52, H165 1.52, H166 1.52, Ge160 2.40", "Ge160": "H163 1.52, H162 1.53, H161 1.59, Ge159 2.40", "H161": "Ge160 1.59, Ge12 1.93"}, "loewdin_charges_e": {"Ge12": 0.2, "Ge159": 0.28, "Ge160": 0.35, "H161": -0.06, "mean of all atoms": 0.03}, "gap_eV": {"r²SCAN+rVV10": 1.25, "HSE06-D3(BJ)": 1.64}, "dipole_e_Å": 0.54, "other_bonds_since_the_reactants": "Ge12–H161 formed"}, {"state": "the path's start", "is": "a minimum", "energy_eV": -0.48, "lengths_Å": {"Ge159–Ge12": 3.33, "Ge160–Ge11": 4.36, "Ge159–Ge160": 2.4}, "other_bonds_since_the_reactants": "Ge12–H166 formed"}, {"state": "the saddle", "is": "a saddle", "energy_eV": 0.04, "lengths_Å": {"Ge159–Ge12": 2.79, "Ge160–Ge11": 3.41, "Ge159–Ge160": 2.66}, "angles_deg": {"Ge160–Ge159–Ge12": 61, "Ge159–Ge160–Ge11": 111}, "imaginary_wavenumber_per_cm": 99, "stiff_vibrations_per_cm": [2057, 2109, 2132, 2143, 2144, 2175], "bonded_neighbours_Å": {"Ge11": "Ge27 2.48, Ge12 2.62, Sn23 2.67", "Ge12": "Ge24 2.48, Ge28 2.50, Ge11 2.62, Ge160 2.77, Ge159 2.79", "Ge159": "H166 1.52, H164 1.53, H165 1.53, Ge160 2.66, Ge12 2.79", "Ge160": "H163 1.52, H162 1.52, H161 1.54, Ge159 2.66, Ge12 2.77"}, "loewdin_charges_e": {"Ge11": -0.14, "Ge12": 0.09, "Ge159": 0.33, "Ge160": 0.34, "mean of all atoms": 0.03}, "gap_eV": {"r²SCAN+rVV10": 1.48, "HSE06-D3(BJ)": 1.86}, "dipole_e_Å": 0.51}, {"state": "intermediate 1", "is": "a minimum", "energy_eV": -0.13, "lengths_Å": {"Ge159–Ge12": 2.49, "Ge160–Ge11": 3.18, "Ge159–Ge160": 3.18}, "other_bonds_since_the_reactants": "Ge12–Ge160 formed"}, {"state": "the path's end", "is": "a minimum", "energy_eV": -2.01, "lengths_Å": {"Ge159–Ge12": 2.42, "Ge160–Ge11": 2.42, "Ge159–Ge160": 4.25}, "stiff_vibrations_per_cm": [2115, 2116, 2130, 2132, 2135, 2138], "bonded_neighbours_Å": {"Ge11": "Ge160 2.42, Ge27 2.42, Ge12 2.50, Sn23 2.61", "Ge12": "Ge159 2.42, Ge24 2.45, Ge28 2.47, Ge11 2.50", "Ge159": "H164 1.53, H166 1.53, H165 1.53, Ge12 2.42", "Ge160": "H163 1.53, H161 1.53, H162 1.53, Ge11 2.42"}, "loewdin_charges_e": {"Ge11": -0.05, "Ge12": 0.02, "Ge159": 0.27, "Ge160": 0.27, "mean of all atoms": 0.03}, "gap_eV": {"r²SCAN+rVV10": 1.6, "HSE06-D3(BJ)": 1.99}, "dipole_e_Å": 0.3}]}, "structures": {"about": "Positions in Å of the reacting groups and the atoms that hold them, with the vacuum along +z. The slab is periodic in its plane, so two bonded atoms may be printed a cell apart. The minima and saddles are r²SCAN+rVV10's.", "the path's start": "Ge11 8.66 8.26 16.36; Ge12 11.05 8.05 15.53; Sn23 8.05 6.24 14.70; Ge24 11.87 5.94 14.61; Ge27 8.30 9.93 14.54; Ge28 11.96 10.09 14.42; Ge159 12.86 8.94 18.18; Ge160 11.16 10.11 19.41; H161 11.81 11.31 20.10; H162 10.07 10.57 18.46; H163 10.59 9.16 20.46; H164 13.78 9.80 17.32; H165 13.68 7.94 18.99; H166 12.10 8.00 17.15", "the saddle": "Ge11 8.57 8.26 16.33; Ge12 11.09 8.09 15.67; Sn23 8.03 6.23 14.68; Ge24 11.82 5.96 14.63; Ge27 8.29 9.93 14.52; Ge28 11.93 10.10 14.44; Ge159 13.53 8.18 17.03; Ge160 11.27 8.42 18.41; H161 12.35 8.55 19.50; H162 10.47 9.71 18.36; H163 10.44 7.17 18.70; H164 14.01 9.53 17.56; H165 13.94 7.01 17.92; H166 14.07 7.97 15.63", "the path's end": "Ge11 8.87 8.21 15.91; Ge12 11.36 8.09 15.81; Sn23 8.04 6.09 14.63; Ge24 11.84 6.00 14.63; Ge27 8.29 10.05 14.45; Ge28 11.96 10.07 14.45; Ge159 12.27 8.20 18.04; Ge160 8.03 8.53 18.15; H161 8.92 9.51 18.92; H162 6.61 9.09 18.09; H163 8.01 7.20 18.90; H164 12.05 9.59 18.63; H165 11.57 7.17 18.93; H166 13.76 7.90 18.02"}, "run_times": ["relaxations with the learned potential PET-MAD and D3(BJ) (158 atoms): 54 s on 8 vCPUs (AMD EPYC).", "r²SCAN+rVV10 relaxation in our DFT code, with the learned potential PET-MAD choosing the steps, 6 runs (158 to 166 atoms): 229 to 574 s each on 16 vCPUs (AMD EPYC, Intel Xeon).", "r²SCAN+rVV10 single point in our DFT code, with a search for lower electronic states, 10 runs (158 to 166 atoms): 285 to 504 s each on 16 vCPUs (AMD EPYC, Intel Xeon, Intel Xeon 6975P-C).", "search for the step's paths with the learned potential PET-MAD and D3(BJ) (166 atoms): 4,292 s on 16 vCPUs (AMD EPYC).", "r²SCAN+rVV10 relaxation of a molecule in our DFT code, with the learned potential PET-MAD choosing the steps (8 atoms): 21 s on 8 vCPUs (AMD EPYC).", "r²SCAN+rVV10 single point of a molecule in our DFT code, with a search for lower electronic states (8 atoms): 20 s on 8 vCPUs (AMD EPYC).", "r²SCAN+rVV10 search for saddles and their ends in our DFT code, with the learned potential PET-MAD choosing the steps (166 atoms): 5,991 s on 16 vCPUs (Intel Xeon).", "rev-vdW-DF2 single point of a molecule in our DFT code, with a search for lower electronic states (8 atoms): 14 s on 8 vCPUs (AMD EPYC).", "RPBE single point of a molecule in our DFT code, with a search for lower electronic states (8 atoms): 6 s on 8 vCPUs (AMD EPYC).", "HSE06-D3(BJ) single point of a molecule in our DFT code, with a search for lower electronic states (8 atoms): 18 s on 8 vCPUs (AMD EPYC).", "rev-vdW-DF2 single point in our DFT code, with a search for lower electronic states (158 atoms): 575 s on 16 vCPUs (Intel Xeon).", "RPBE single point in our DFT code, with a search for lower electronic states (158 atoms): 244 s on 16 vCPUs (AMD EPYC).", "a run of our DFT code that needed more memory, 2 runs (158 to 166 atoms): 482 to 642 s each on 16 vCPUs (AMD EPYC).", "HSE06-D3(BJ) single point in our DFT code, with a search for lower electronic states (158 atoms): 50 s on one H100.", "rev-vdW-DF2 single points on 3 structures in our DFT code, with a search for lower electronic states (166 atoms): 653 s on 16 vCPUs (AMD EPYC).", "RPBE single points on 3 structures in our DFT code, with a search for lower electronic states (166 atoms): 477 s on 16 vCPUs (AMD EPYC).", "HSE06-D3(BJ) single points on 3 structures in our DFT code, with a search for lower electronic states (166 atoms): 123 s on one H100.", "r²SCAN+rVV10 force constants by finite differences in our DFT code, 4 runs (158 to 166 atoms): 1,915 to 2,640 s each on 16 vCPUs (AMD EPYC, Intel Xeon).", "r²SCAN+rVV10 force constants by finite differences in our DFT code (8 atoms): 106 s on 8 vCPUs (AMD EPYC)."]}